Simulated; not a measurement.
{"formula": "Cu2CdGeTeS3", "space_group": "Cm", "property": "spin–orbit splittings at the band edges", "method": {"name": "r²SCAN with spin–orbit coupling", "program": "dft", "known_error": "In our tests on 11 semiconductors with no atom heavier than tellurium, r²SCAN's split-off energies were typically 5% under the measured ones (in Carrier and Wei, arXiv:cond-mat/0403409), while its gaps are usually too narrow, and its spin splittings have had only one test against measurement (Sakano et al., arXiv:1205.3005)."}, "notes": ["The bands, and so the gap, were made self-consistent with spin–orbit coupling, with no atom moved.", "Coordinates of k are in the reciprocal axes of the conventional cell.", "The remaining notes are on the crystal's structure and ground state.", "r²SCAN puts Cu's and Ag's filled d levels too high, so such a compound's gap is typically 0.6 to 1.1 eV too narrow, and can close."], "caution": "Some of these results are doubtful; see the notes after them.", "values": {"r²SCAN_gap_without_the_coupling_eV": 0.5, "r²SCAN_gap_with_the_coupling_eV": 0.48, "valence_top_at": "near k = (0.01, 0.01, −0.01)", "conduction_bottom_at": "near k = (0.01, 0, −0.01)", "valence_spin_splitting_meV": 8, "valence_spin_splitting_coefficient_α_eV_Å": 0.48, "conduction_spin_splitting_meV": 8, "conduction_spin_splitting_coefficient_α_eV_Å": 0.49}, "structure": {"cell": {"a": 8.033, "b": 7.992, "c": 6.672, "beta": 125.58}, "sites": [["Cu", "4b", 0, 0.2234, 0], ["Cd", "2a", 0.4881, 0, 0.4547], ["Ge", "2a", 0.9656, 0, 0.4669], ["Te", "2a", 0.3575, 0, 0.7596], ["S", "2a", 0.8784, 0, 0.7346], ["S", "4b", 0.3474, 0.2754, 0.2073]], "relaxed_in": "r²SCAN", "starting_structure": "a calculated one from the Open Quantum Materials Database"}, "ground_state": {"method": "r²SCAN", "program": "dft", "energy_above_hull_meV_per_atom": 41, "magnetic_order": "none"}, "notes_on_the_results": {"notes": ["r²SCAN's gap with the coupling, 0.48 eV, is well under HSE06's with spin–orbit coupling, 1.16, which can make the spin splittings many times too large.", "Without the coupling, the valence edge at Γ has three levels within 170 meV. With it, the second pair of levels there lies 114 meV lower than the first, and the third 200 meV lower. The closest fit to one threefold level has a split-off energy of 96 meV, with the reverse of the coupling's sign in p orbitals. That doesn't count as a value, since unrelated levels can fit an energy so far under their spread by chance.", "Without the coupling, the conduction edge isn't a threefold level that lies clear of the other bands, so it gets no split-off energy.", "Spins at the valence edge: the band's two branches lie 8.3 meV apart. The edge lies 0.013 Å⁻¹ from Γ, where time reversal makes them meet, and 1.8 meV higher than the band there. Near Γ they part by 2αk, with a linear coefficient α of 0.48 eV Å along [0 1 0], 0.15 roughly along [0 0 1], and next to nothing at right angles to both. The spins keep mostly to one axis, along [2 0 −3]. Their component along it makes up 95% of their squared length, with each direction of k weighted by its splitting squared. By the same measure, Rashba's pattern makes up 69%. But the spin–orbit field that splits the branches keeps less to one axis than the spins do, since they follow it more fully along some axes than along others. The field's share, which is the largest α² over the sum of α² along α's three principal axes, is 91%, and counts as the overall share.", "Spins at the conduction edge: the band's two branches lie 8.4 meV apart. The edge lies 0.009 Å⁻¹ from Γ, where time reversal makes them meet, and 1.7 meV lower than the band there. Near Γ they part by 2αk, with a linear coefficient α of 0.49 eV Å along [2 0 −3], 0.41 along [0 1 0], and next to nothing at right angles to both. The spins circle round the point at right angles to k, in Rashba's pattern. Their component along any one axis makes up at most 59% of their squared length, with each direction of k weighted by its splitting squared. By the same measure, Rashba's pattern makes up 99%."]}, "run_times": {"this_property": ["r²SCAN+SOC single point with band energies (8 atoms, 80 k-points, with a search for the band edges over many further k-points): 28 s on 16 vCPUs (AMD EPYC)."]}}